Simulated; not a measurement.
{"formula": "TiPd6Hg", "space_group": "P4/mmm", "property": "electric field gradients and quadrupole couplings", "method": {"name": "r²SCAN", "program": "our DFT code", "known_error": "These runs use's own PAW data, which differ from the ground state's."}, "notes": ["The gradients are for atoms at rest. Vzz is the tensor's principal value of largest size. A coupling is the size of eQVzz/h, for the isotope's tabulated quadrupole moment Q (Stone, IAEA, INDC(NDS)-0833, 2021). A site's number counts its element's sites in the structure's order.", "Spin–orbit coupling is left out, which can move the gradients at and beside Hg. In our tests it moved some heavy elements' by next to nothing, and Bi's in Bi₂Se₃ by over half.", "We haven't compared a gradient at Hg with measurement, so the known error doesn't cover it."], "caution": "Some of these results are doubtful; see the notes after them.", "values": {"sites": {"Ti": {"Vzz_1e21_V_per_m2": -0.58, "asymmetry": 0.0, "isotope": "49Ti", "quadrupole_coupling_size_MHz": 3.46, "highest_NQR_line_MHz": 0.741}, "Pd1": {"Vzz_1e21_V_per_m2": -9.15, "asymmetry": 0.0, "isotope": "105Pd", "quadrupole_coupling_size_MHz": 146, "highest_NQR_line_MHz": 43.8}, "Pd2": {"Vzz_1e21_V_per_m2": -1.99, "asymmetry": 0.0, "isotope": "105Pd", "quadrupole_coupling_size_MHz": 31.7, "highest_NQR_line_MHz": 9.51}, "Pd3": {"Vzz_1e21_V_per_m2": -5.58, "asymmetry": 0.45, "isotope": "105Pd", "quadrupole_coupling_size_MHz": 89.1, "highest_NQR_line_MHz": 25.8}, "Hg": {"Vzz_1e21_V_per_m2": 5.49, "asymmetry": 0.0, "Vzz_axis": "along c", "isotope": "201Hg", "quadrupole_coupling_size_MHz": 51.4, "highest_NQR_line_MHz": 25.7}}}, "structure": {"cell": {"a": 3.931, "c": 8.011}, "sites": [["Ti", "1a", 0, 0, 0], ["Pd", "1c", 0.5, 0.5, 0], ["Pd", "1d", 0.5, 0.5, 0.5], ["Pd", "4i", 0, 0.5, 0.2352], ["Hg", "1b", 0, 0, 0.5]], "relaxed_in": "r²SCAN", "starting_structure": "a calculated one from the Alexandria database"}, "ground_state": {"method": "r²SCAN", "program": "our DFT code", "energy_above_hull_meV_per_atom": 0, "magnetic_order": "none"}, "notes_on_the_results": {"notes": ["The gradient at Pd1, Pd2 and Pd3 is what is left of large parts that cancel. In our repeats of gradients over 0.3 × 10²¹ V/m² that passed our other checks, our DFT code's and VASP's sizes differed by over a quarter at 3 of 36 sites of Pd.", "At Ti, Pd1, Pd2 and Pd3, a coarser mesh of k-points may change the gradient by up to a quarter, or by 0.04 × 10²¹ V/m² where it is small."]}, "run_times": {"this_property": ["Our DFT code, r²SCAN single point with electric field gradients (8 atoms, 3,150 k-points): 35 s on 4 vCPUs (Intel Xeon).", "Our DFT code, r²SCAN single point with electric field gradients on a coarser k-mesh as a check (8 atoms, 1,536 k-points): 40 s on 4 vCPUs (Intel Xeon).", "Together these used 5.0 vCPU-minutes."]}}